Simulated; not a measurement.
{"formula": "Ca3N4", "space_group": "C2/m", "property": "band gap", "method": {"name": "HSE06, without phonons or spin–orbit coupling, but for the values that name the coupling", "program": "dft", "known_error": "In our tests on 27 semiconductors to which it gave under 1 eV, HSE06 missed the measured gap by 0.2 eV on average."}, "notes": ["HSE06's band edges were sought on its k-mesh, at points where the ground state's bands lie at or near their edges, and where its own levels pointed to a narrower gap. So a place that symmetry doesn't fix is usually taken from those bands, and is only rough.", "The change that spin–orbit coupling makes to the gap is from HSE06 made self-consistent with it.", "Coordinates of k are in the reciprocal axes of the conventional cell."], "values": {"band_gap_eV": 0.41, "gap_type": "indirect", "valence_top_at": "zone-boundary point k = (1, 0, 0)", "conduction_bottom_at": "near k = (0.35, 0.35, 0.33)", "least_direct_gap_eV": 0.47, "least_direct_gap_at": "near k = (0.35, 0.32, 0.37)", "band_gap_with_spin_orbit_eV": 0.41, "least_direct_gap_with_spin_orbit_eV": 0.47}, "structure": {"cell": {"a": 6.451, "b": 3.615, "c": 9.258, "beta": 89}, "sites": [["Ca", "2a", 0, 0, 0], ["Ca", "4i", 0.3411, 0, 0.7294], ["N", "4i", 0.0725, 0, 0.5345], ["N", "4i", 0.3306, 0, 0.1644]], "relaxed_in": "r²SCAN", "starting_structure": "a calculated one from the Alexandria database"}, "ground_state": {"method": "r²SCAN", "program": "dft", "energy_above_hull_meV_per_atom": 114, "band_gap_eV": 0.0, "magnetic_order": "none"}, "run_times": {"this_property": ["HSE06 single point with band energies, 4 runs (7 atoms, 144 k-points): from 12 s (bands at 14 k-points) to 15 s (bands at 15 k-points) on 16 vCPUs (AMD EPYC), summing to 52 s.", "r²SCAN+SOC single point with band energies (7 atoms, 243 k-points, with a search for the band edges over many further k-points): 7 s on 16 vCPUs (AMD EPYC).", "HSE06+SOC single point with band energies, 3 runs (7 atoms, 144 k-points): from 52 s (bands at 2 k-points) to 98 s (bands at 14 k-points) on 16 vCPUs, summing to 3.6 min.", "Together these used 73 vCPU-minutes."]}}